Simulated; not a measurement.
{"formula": "Bi(SeO3)Cl", "space_group": "Pnma", "property": "spin–orbit splittings at the band edges", "method": {"name": "r²SCAN with spin–orbit coupling", "program": "dft", "known_error": "In our tests on 11 semiconductors with no atom heavier than tellurium, r²SCAN's split-off energies were typically 5% under the measured ones (in Carrier and Wei, arXiv:cond-mat/0403409), while its gaps are usually too narrow, and its spin splittings have had only one test against measurement (Sakano et al., arXiv:1205.3005)."}, "notes": ["The bands, and so the gap, were made self-consistent with spin–orbit coupling, with no atom moved.", "The crystal has an inversion, which with time reversal keeps every level twofold, so no band's spins are split.", "Coordinates of k are in the reciprocal axes of the conventional cell.", "The remaining notes are on the crystal's structure and ground state.", "With spin–orbit coupling a gap in r²SCAN is usually too narrow, so it needn't be nearer the real one than the gap without."], "values": {"r²SCAN_gap_without_the_coupling_eV": 4.24, "r²SCAN_gap_with_the_coupling_eV": 3.36, "valence_top_at": "near k = (0, 0.44, 0.27)", "conduction_bottom_at": "near k = (0, 0, 0.17)", "valence_spin_splitting_meV": 0, "valence_spin_splitting_coefficient_α_eV_Å": 0, "conduction_spin_splitting_meV": 0, "conduction_spin_splitting_coefficient_α_eV_Å": 0}, "structure": {"cell": {"a": 11.904, "b": 5.336, "c": 7.006}, "sites": [["Bi", "4c", 0.0497, 0.25, 0.2049], ["Se", "4c", 0.2886, 0.25, 0.5131], ["Cl", "4c", 0.4395, 0.25, 0.8913], ["O", "4c", 0.2302, 0.25, 0.2923], ["O", "8d", 0.1166, 0.5112, 0.976]], "relaxed_in": "r²SCAN", "starting_structure": "a measured one from the Crystallography Open Database"}, "ground_state": {"method": "r²SCAN", "program": "dft", "energy_above_hull_meV_per_atom": 0, "magnetic_order": "none"}, "notes_on_the_results": {"notes": ["Without the coupling, neither edge is a threefold level that lies clear of the other bands, so no split-off energy is given.", "The remaining notes are on the crystal's structure and ground state.", "The crystal's relaxation began in space group Pna2_1 with 24 atoms in the primitive cell, and ended within 0.03 Å of the higher symmetry of space group Pnma.", "Without spin–orbit coupling, a wide gap in r²SCAN of an oxide of Bi is typically within about 10% of the measured edge of absorption."]}, "run_times": {"this_property": ["r²SCAN+SOC single point with band energies (24 atoms, 24 k-points, with a search for the band edges over many further k-points): 44 s on 16 vCPUs (AMD EPYC)."]}}